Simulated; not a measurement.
{"formula": "NaBa2Fe2N3", "space_group": "C2/c", "property": "band gap", "method": {"name": "HSE06, without phonons or spin–orbit coupling", "program": "dft", "known_error": "In our tests on 44 magnetic insulators of 3d metals, HSE06 missed the measured gap, mostly an edge of absorption, by 0.7 eV on average, and was usually too wide."}, "notes": ["HSE06's band edges were sought on its k-mesh, at points where the ground state's bands lie at or near their edges, and where its own levels pointed to a narrower gap. So a place that symmetry doesn't fix is usually taken from those bands, and is only rough.", "HSE06 can open a false gap in a magnetic chalcogenide, pnictide or intermetallic compound of V, Cr, Fe, Co or Ni that is really a metal, or make a real gap far too wide: in one of our tests three times the measured one.", "Coordinates of k are in the reciprocal axes of the conventional cell.", "The remaining notes are on the crystal's structure and ground state.", "r²SCAN can choose the wrong magnetic order, or give one to a crystal that really has none."], "values": {"band_gap_eV": 1.53, "gap_type": "indirect", "valence_top_at": "near k = (0.21, 0, −0.32)", "conduction_bottom_at": "near k = (0.65, 0.02, 0.48)", "least_direct_gap_eV": 1.57, "least_direct_gap_at": "near k = (0.5, 0, 0.38)"}, "structure": {"cell": {"a": 6.787, "b": 11.837, "c": 7.22, "beta": 90.25}, "sites": [["Na", "4e", 0, 0.1926, 0.25], ["Ba", "8f", 0.2483, 0.4354, 0.4002], ["Fe", "8f", 0.1292, 0.2922, 0.894], ["N", "4e", 0, 0.6001, 0.25], ["N", "8f", 0.161, 0.1399, 0.9662]], "relaxed_in": "r²SCAN", "starting_structure": "a calculated one from the Open Quantum Materials Database"}, "ground_state": {"method": "r²SCAN", "program": "dft", "energy_above_hull_meV_per_atom": 0, "band_gap_eV": 0.79, "magnetic_order": "antiferromagnetic"}, "run_times": {"this_property": ["HSE06 single point with band energies (16 atoms, 3×3×3 k-mesh, bands at 10 k-points, spin-polarised): 81 s on 16 vCPUs (Intel Xeon)."]}}